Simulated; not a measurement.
{"formula": "Y2ScTe2", "space_group": "P4/mbm", "property": "band gap", "method": {"name": "HSE06, without phonons or spin–orbit coupling", "program": "dft", "known_error": "In our tests HSE06 left no gap in two magnets that are measured to have one of about 1 eV or more."}, "notes": ["The calculation keeps the crystal's symmetry, so it could miss a gap that needs orbitals or charges to order, or atoms to pair."], "caution": "The crystal's structure or ground state is in some doubt; see the notes after the results.", "structure": {"cell": {"a": 8.076, "c": 4.042}, "sites": [["Y", "4g", 0.1526, 0.6526, 0], ["Sc", "2b", 0, 0, 0.5], ["Te", "4h", 0.3495, 0.8495, 0.5]], "relaxed_in": "r²SCAN+rVV10", "starting_structure": "a calculated one from the Alexandria database"}, "values": {"band_gap_eV": 0.0, "sizes_of_the_largest_moments_within_atomic_spheres_μB": {"Sc": 0.54}}, "ground_state": {"method": "r²SCAN+rVV10", "program": "dft", "energy_above_hull_meV_per_atom": 111, "band_gap_eV": 0.0, "band_gap_with_spin_orbit_eV": 0.0, "magnetic_order": "antiferromagnetic"}, "notes_on_the_results": {"notes": ["The remaining notes are on the crystal's structure and ground state.", "Only some starts reach its moments, and DFT often gives such a metal moments that the real one lacks, so this one's may not be real."]}, "run_times": {"this_property": ["HSE06 single point with band energies (20 atoms, 32 k-points, bands at 3 k-points, spin-polarised): 2.5 min on 32 vCPUs (Intel Xeon)."]}}